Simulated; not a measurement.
{"formula": "CsNaWS4", "space_group": "P2_1/m", "property": "refractive index and optical absorption", "method": {"name": "r²SCAN+rVV10 by independent particles, moved to HSE06's gap, without excitons, local fields, phonons or spin–orbit coupling", "program": "dft", "known_error": "In our tests on 54 crystals with direct gaps over 1.2 eV, it missed the refractive index measured below the gap by 3% on average, while Abbe numbers were about a quarter too high, and absorption near the edge was often only half the measured."}, "notes": ["If p, d or f levels of W form a band edge, spin–orbit coupling mixes them, which can brighten a weak or forbidden transition, though not one that parity forbids, and can shrink the spread between polarisations.", "The onsets share the error of HSE06's gap. In our tests on 150 semiconductors to which it gave 1 to 4 eV, HSE06 missed the measured gap by 0.3 eV on average, and was up to about 1 eV too narrow in ionic ones.", "Coordinates of k are in the reciprocal axes of the conventional cell.", "The remaining notes are on the crystal's structure and ground state.", "The gap in r²SCAN+rVV10 is typically 20 to 30% too narrow, by our tests."], "values": {"refractive_index_at_long_wavelengths": 2.23, "electronic_permittivity": 4.97, "refractive_index_at_589_nm": 2.42, "refractive_index_at_589_nm_by_polarisation": {"at 45° from c": 2.4, "at 25° from a": 2.41, "along b": 2.44}, "birefringence_at_long_wavelengths": 0.017, "birefringence_at_589_nm": 0.047, "abbe_number": 7.1, "onset_of_direct_absorption_at_1_per_μm_eV": 2.95, "onset_above_band_gap_eV": 0.29, "onset_of_direct_absorption_at_10_per_μm_eV": 3.08, "direct_absorption_at_589_nm_per_μm": 0, "efficiency_of_an_ideal_solar_cell_0.5_μm_thick_by_direct_absorption_percent": 4.8}, "structure": {"cell": {"a": 6.347, "b": 6.993, "c": 9.66, "beta": 110.32}, "sites": [["Cs", "2e", 0.1983, 0.25, 0.4181], ["Na", "2e", 0.2833, 0.25, 0.966], ["W", "2e", 0.6895, 0.25, 0.817], ["S", "2e", 0.8936, 0.25, 0.6736], ["S", "2e", 0.8978, 0.25, 0.05], ["S", "4f", 0.5304, 0.4981, 0.2283]], "relaxed_in": "r²SCAN+rVV10", "starting_structure": "a calculated one from the Alexandria database"}, "ground_state": {"method": "r²SCAN+rVV10", "program": "dft", "energy_above_hull_meV_per_atom": 4, "magnetic_order": "none"}, "notes_on_the_results": {"notes": ["Every transition is moved up by 0.59 eV, which makes the least direct gap 2.82 eV, as in HSE06. The band gap in HSE06 is 2.65 eV, and without phonons nothing is absorbed between the two.", "The transition across r²SCAN+rVV10's least direct gap, at a point near k = (0.16, 0, −0.11), is weak: its Kane energy 2|p|²/m is 0.02 eV, as a mean over polarisations. The first transition at that point whose mean Kane energy is 1 eV or more lies 1.78 eV higher.", "Some polarisation reaches 1 per μm at 2.93 eV, and at 3.16 eV all of them do, a spread of 0.23 eV. The first polarisation lies along b and the last at 31° from a, 90° apart.", "Up to 10 eV, the mean ε₂, smoothed by 0.1 eV, has peaks of 6.9 at 3.6 eV, 6.6 at 4.8 eV, 4.5 at 6.0 eV and 5.5 at 7.4 eV.", "Sunlight (AM1.5G) offers 4.5 mA/cm² above the band gap of 2.65 eV, of which a film 500 nm thick on a mirror, with no reflection at its front, absorbs 2.2 by direct transitions. With only the radiative loss of a perfect absorber with that gap, a film's efficiency would be 4.8%."]}, "run_times": {"this_property": ["HSE06 single point with band energies (14 atoms, 24 k-points, bands at 6 k-points): 18 s on 16 vCPUs (Intel Xeon).", "r²SCAN+rVV10 single point with independent-particle optics (14 atoms, 54 k-points, 138 bands, k·p interpolation between the k-points): 1.9 min on 4 vCPUs (AMD EPYC).", "r²SCAN+rVV10 single point with independent-particle optics (14 atoms, 54 k-points, 1 k-point for the optics, 37 empty bands): 41 s on 4 vCPUs (AMD EPYC).", "Together these used 15 vCPU-minutes."]}}